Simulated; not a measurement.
{"formula": "LiZrPdTl", "space_group": "F-43m", "property": "effective masses", "method": {"name": "r²SCAN without spin–orbit coupling or phonons, as the bare bands' conductivity masses, averaged over each edge's carriers at 300 K", "program": "The DFT code and BoltzTraP2 26.3.1", "known_error": "In our tests against HSE06 with spin–orbit coupling, r²SCAN's mean masses were 8% off for the electrons of 12 semiconductors and 13% off for the holes of nine, which were mostly too light."}, "notes": ["The distance to the next band is the least at one k-point, among the states within 0.1 eV of the edge.", "Coordinates of k are in the reciprocal axes of the conventional cell.", "The remaining notes are on the crystal's structure and ground state.", "In an intermetallic compound, boride, carbide or silicide of a transition metal, the gap in r²SCAN can be too wide as well as too narrow."], "structure": {"cell": {"a": 6.545}, "sites": [["Li", "4a", 0, 0, 0], ["Zr", "4c", 0.25, 0.25, 0.25], ["Pd", "4b", 0.5, 0.5, 0.5], ["Tl", "4d", 0.75, 0.75, 0.75]], "relaxed_in": "r²SCAN", "starting_structure": "a calculated one from the Open Quantum Materials Database"}, "values": {"electron_mass_mₑ": 0.86, "electron_density_of_states_mass_mₑ": 2.4, "effective_density_of_conduction_states_at_300_K_per_cm3": 9.2e+19, "conduction_bottom_at": "X", "distance_to_the_next_conduction_band_eV": 1.15, "hole_mass_mₑ": 0.64, "hole_density_of_states_mass_mₑ": 3.6, "effective_density_of_valence_states_at_300_K_per_cm3": 1.7e+20, "valence_top_at": "near k = (0.25, 0.25, 0)", "distance_to_the_next_valence_band_eV": 0.0}, "ground_state": {"method": "r²SCAN", "program": "dft", "energy_above_hull_meV_per_atom": 17, "magnetic_order": "none"}, "run_times": {"this_property": ["r²SCAN single point with band energies, 7 runs (4 atoms, 7×7×7 k-mesh): from 4 s (bands at 35 k-points) to 19 s (bands at 320 k-points) on 4 vCPUs (Intel Xeon), summing to 73 s.", "BoltzTraP2, band interpolation and Boltzmann transport (4 atoms, 4 bands, 610 irreducible k-points): 33 s on 4 vCPUs (Intel Xeon).", "Together these used 7.1 vCPU-minutes."]}}